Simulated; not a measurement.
{"formula": "BaMn(CO3)2", "space_group": "R-3", "property": "effective masses", "method": {"name": "r²SCAN+U without spin–orbit coupling or phonons, as the bare bands' conductivity masses, averaged over each edge's carriers at 300 K", "program": "The DFT code and BoltzTraP2 26.3.1", "known_error": "We have no test on magnets, whose masses depend strongly on the functional and the U."}, "notes": ["A carrier's mass is the harmonic mean over directions.", "The distance to the next band is the least at one k-point, among the states within 0.1 eV of the edge.", "The masses are averaged over magnetic domains.", "The moments are held in their order, which a real crystal may have lost at 300 K. Another order, even of nearly the same energy, can halve or double a heavy mass.", "These masses can depend strongly on the U, and with the same U two codes differed by a quarter in one of our tests. Real carriers in such a crystal may hop as small polarons, which are left out.", "The remaining notes are on the crystal's structure and ground state.", "In our tests on oxides of divalent Mn or Ni, the gap in r²SCAN with a U was mostly too narrow, by up to 1.8 eV.", "r²SCAN+U can choose the wrong magnetic order, or give one to a crystal that really has none."], "structure": {"cell": {"a": 5.103, "c": 17.265}, "sites": [["Ba", "3a", 0, 0, 0], ["Mn", "3b", 0, 0, 0.5], ["C", "6c", 0, 0, 0.2417], ["O", "18f", 0.0484, 0.4738, 0.9103]], "relaxed_in": "r²SCAN+U (U = 1.7 eV on Mn)", "starting_structure": "a calculated one from the Open Quantum Materials Database"}, "values": {"electron_mass_mₑ": 1.1, "electron_masses_by_direction_mₑ": {"in the ab plane": 0.91, "along c": 1.6}, "electron_density_of_states_mass_mₑ": 1.1, "effective_density_of_conduction_states_at_300_K_per_cm3": 2.8e+19, "distance_to_the_next_conduction_band_of_its_spin_eV": 0.22, "hole_mass_mₑ": 2.8, "hole_masses_by_direction_mₑ": {"in the ab plane": 2.0, "along c": 9.6}, "hole_density_of_states_mass_mₑ": 5.5, "effective_density_of_valence_states_at_300_K_per_cm3": 3.3e+20, "distance_to_the_next_valence_band_of_its_spin_eV": 0.18}, "ground_state": {"method": "r²SCAN+U", "program": "dft", "energy_above_hull_meV_per_atom": 15, "magnetic_order": "antiferromagnetic"}, "notes_on_the_results": {"notes": ["The magnetic cell is twice as large as the crystal's primitive cell. That folds the bands, so the next band can be the same one, brought from another wavevector."]}, "run_times": {"this_property": ["r²SCAN+U single point with band energies, 5 runs (20 atoms, 200 k-points, spin-polarised): from 49 s (bands at 110 k-points) to 74 s (bands at 292 k-points) on 16 vCPUs (AMD EPYC), summing to 5.0 min.", "BoltzTraP2, band interpolation and Boltzmann transport (20 atoms, 8 bands, 637 irreducible k-points): 9 s on 4 vCPUs (AMD EPYC).", "Together these used 80 vCPU-minutes."]}}